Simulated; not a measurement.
{"series": "Ions by the loss of X from SF5X, in the gas", "what_changes": "the ligand X", "about": "These values are gathered from the members' own records, and the series may have further members that aren't given here. A pair of members is compared in the methods that have both. The methods disagree on it if two put it in opposite orders, each by more than any stated margin, and it's otherwise too close to tell if one is within that margin. Signs are counted likewise. A percentage is null where the mean size is within the margin. Agreement between methods doesn't show that they're right.", "quantities": [{"quantity": "the threshold at 0 K of dissociative attachment, with the electron on what is lost, in eV", "methods_and_checks": ["A threshold is the least energy that an electron has to bring for the parts at rest, with no barrier or resonance calculated, and a negative one means that the step gives out energy. Single points in PySCF, in a triple-zeta basis with diffuse functions (quadruple zeta for CCSD(T)), on ωB97X-D3(BJ) structures, with a shared spin–orbit shift and, unless the value is vertical, zero-point energy. A member may never have been made. Each ion has the lowest form that any start reached. Other isomers weren't searched for, and may lie lower. Thresholds of attachment aren't checked against measurements."], "members": [{"member": "e⁻ + SF6 → SF5 + F⁻ (X = F)", "ωB97M-V": 1.03, "PBE0-D3(BJ)": 0.94, "r²SCAN-D4": 0.88, "B2GP-PLYP-D3(BJ)": 0.89, "CCSD(T)": 1.14}, {"member": "e⁻ + SF5Cl → SF5 + Cl⁻ (X = Cl)", "ωB97M-V": -1.08, "PBE0-D3(BJ)": -1.14, "r²SCAN-D4": -1.24, "B2GP-PLYP-D3(BJ)": -1.17, "CCSD(T)": -1.0}, {"member": "e⁻ + SF5Br → SF5 + Br⁻ (X = Br)", "ωB97M-V": -1.41, "PBE0-D3(BJ)": -1.46, "r²SCAN-D4": -1.55, "B2GP-PLYP-D3(BJ)": -1.46, "CCSD(T)": -1.35}], "agreement": {"margin": 0.05, "all methods": {"on_each_member's_sign": {"agree": 3, "disagree": 0}, "on_each_pair's_order": {"agree": 3, "disagree": 0}}, "PBE0-D3(BJ) against ωB97M-V": {"on_each_member's_sign": {"agree": 3, "disagree": 0}, "on_each_pair's_order": {"agree": 3, "disagree": 0}, "mean_difference": -0.0667, "mean_absolute_difference_as_percent_of_the_mean_size": 5.7, "mean_absolute_difference_in_changes_between_members_as_percent_of_their_mean_size": 1.6}, "r²SCAN-D4 against ωB97M-V": {"on_each_member's_sign": {"agree": 3, "disagree": 0}, "on_each_pair's_order": {"agree": 3, "disagree": 0}, "mean_difference": -0.15, "mean_absolute_difference_as_percent_of_the_mean_size": 12.8, "mean_absolute_difference_in_changes_between_members_as_percent_of_their_mean_size": 0.8}, "B2GP-PLYP-D3(BJ) against ωB97M-V": {"on_each_member's_sign": {"agree": 3, "disagree": 0}, "on_each_pair's_order": {"agree": 3, "disagree": 0}, "mean_difference": -0.0933, "mean_absolute_difference_as_percent_of_the_mean_size": 8.0, "mean_absolute_difference_in_changes_between_members_as_percent_of_their_mean_size": 3.7}, "CCSD(T) against ωB97M-V": {"on_each_member's_sign": {"agree": 3, "disagree": 0}, "on_each_pair's_order": {"agree": 3, "disagree": 0}, "mean_difference": 0.0833, "mean_absolute_difference_as_percent_of_the_mean_size": 7.1, "mean_absolute_difference_in_changes_between_members_as_percent_of_their_mean_size": 2.0}}}, {"quantity": "the threshold at 0 K of dissociative ionisation, in eV", "methods_and_checks": ["A threshold is the least energy that an electron has to bring for the parts at rest, with no barrier or resonance calculated, and a negative one means that the step gives out energy. Single points in PySCF, in a triple-zeta basis with diffuse functions (quadruple zeta for CCSD(T)), on ωB97X-D3(BJ) structures, with a shared spin–orbit shift and, unless the value is vertical, zero-point energy. A member may never have been made. Each ion has the lowest form that any start reached. Other isomers weren't searched for, and may lie lower. The check that follows covers only the members that are marked as within it. On 16 measured thresholds of dissociative ionisation (of halomethanes, three hydrides and three carbonyls), ωB97M-V is off by a mean of 0.25 eV (2.1%), which passes the limit of 3% that was set beforehand, as do its trends."], "members": [{"member": "e⁻ + SF6 → SF5⁺ + F + 2 e⁻ (X = F)", "ωB97M-V": 13.97, "PBE0-D3(BJ)": 13.9, "r²SCAN-D4": 14.01, "B2GP-PLYP-D3(BJ)": 13.94, "CCSD(T)": 14.03}, {"member": "e⁻ + SF5Cl → SF5⁺ + Cl + 2 e⁻ (X = Cl)", "ωB97M-V": 12.11, "PBE0-D3(BJ)": 12.12, "r²SCAN-D4": 12.17, "B2GP-PLYP-D3(BJ)": 12.04, "CCSD(T)": 12.07}, {"member": "e⁻ + SF5Br → SF5⁺ + Br + 2 e⁻ (X = Br)", "ωB97M-V": 11.43, "PBE0-D3(BJ)": 11.54, "r²SCAN-D4": 11.62, "B2GP-PLYP-D3(BJ)": 11.46, "CCSD(T)": 11.46}], "agreement": {"margin": 0.05, "all methods": {"on_each_member's_sign": {"agree": 3, "disagree": 0}, "on_each_pair's_order": {"agree": 3, "disagree": 0}}, "PBE0-D3(BJ) against ωB97M-V": {"on_each_member's_sign": {"agree": 3, "disagree": 0}, "on_each_pair's_order": {"agree": 3, "disagree": 0}, "mean_difference": 0.0167, "mean_absolute_difference_as_percent_of_the_mean_size": 0.5, "mean_absolute_difference_in_changes_between_members_as_percent_of_their_mean_size": 7.1}, "r²SCAN-D4 against ωB97M-V": {"on_each_member's_sign": {"agree": 3, "disagree": 0}, "on_each_pair's_order": {"agree": 3, "disagree": 0}, "mean_difference": 0.0967, "mean_absolute_difference_as_percent_of_the_mean_size": 0.8, "mean_absolute_difference_in_changes_between_members_as_percent_of_their_mean_size": 5.9}, "B2GP-PLYP-D3(BJ) against ωB97M-V": {"on_each_member's_sign": {"agree": 3, "disagree": 0}, "on_each_pair's_order": {"agree": 3, "disagree": 0}, "mean_difference": -0.0233, "mean_absolute_difference_as_percent_of_the_mean_size": 0.3, "mean_absolute_difference_in_changes_between_members_as_percent_of_their_mean_size": 3.9}, "CCSD(T) against ωB97M-V": {"on_each_member's_sign": {"agree": 3, "disagree": 0}, "on_each_pair's_order": {"agree": 3, "disagree": 0}, "mean_difference": 0.0167, "mean_absolute_difference_as_percent_of_the_mean_size": 0.3, "mean_absolute_difference_in_changes_between_members_as_percent_of_their_mean_size": 3.9}}}, {"quantity": "the threshold at 0 K of dissociative attachment, with the electron on what remains, in eV", "methods_and_checks": ["A threshold is the least energy that an electron has to bring for the parts at rest, with no barrier or resonance calculated, and a negative one means that the step gives out energy. Single points in PySCF, in a triple-zeta basis with diffuse functions (quadruple zeta for CCSD(T)), on ωB97X-D3(BJ) structures, with a shared spin–orbit shift and, unless the value is vertical, zero-point energy. A member may never have been made. Each ion has the lowest form that any start reached. Other isomers weren't searched for, and may lie lower. Thresholds of attachment aren't checked against measurements."], "members": [{"member": "e⁻ + SF6 → SF5⁻ + F (X = F)", "ωB97M-V": 0.26, "PBE0-D3(BJ)": 0.29, "r²SCAN-D4": 0.3, "B2GP-PLYP-D3(BJ)": 0.2, "CCSD(T)": 0.47}, {"member": "e⁻ + SF5Cl → SF5⁻ + Cl (X = Cl)", "ωB97M-V": -1.61, "PBE0-D3(BJ)": -1.49, "r²SCAN-D4": -1.54, "B2GP-PLYP-D3(BJ)": -1.7, "CCSD(T)": -1.49}, {"member": "e⁻ + SF5Br → SF5⁻ + Br (X = Br)", "ωB97M-V": -2.29, "PBE0-D3(BJ)": -2.07, "r²SCAN-D4": -2.09, "B2GP-PLYP-D3(BJ)": -2.27, "CCSD(T)": -2.1}], "agreement": {"margin": 0.05, "all methods": {"on_each_member's_sign": {"agree": 3, "disagree": 0}, "on_each_pair's_order": {"agree": 3, "disagree": 0}}, "PBE0-D3(BJ) against ωB97M-V": {"on_each_member's_sign": {"agree": 3, "disagree": 0}, "on_each_pair's_order": {"agree": 3, "disagree": 0}, "mean_difference": 0.123, "mean_absolute_difference_as_percent_of_the_mean_size": 8.9, "mean_absolute_difference_in_changes_between_members_as_percent_of_their_mean_size": 7.5}, "r²SCAN-D4 against ωB97M-V": {"on_each_member's_sign": {"agree": 3, "disagree": 0}, "on_each_pair's_order": {"agree": 3, "disagree": 0}, "mean_difference": 0.103, "mean_absolute_difference_as_percent_of_the_mean_size": 7.5, "mean_absolute_difference_in_changes_between_members_as_percent_of_their_mean_size": 6.3}, "B2GP-PLYP-D3(BJ) against ωB97M-V": {"on_each_member's_sign": {"agree": 3, "disagree": 0}, "on_each_pair's_order": {"agree": 3, "disagree": 0}, "mean_difference": -0.0433, "mean_absolute_difference_as_percent_of_the_mean_size": 4.1, "mean_absolute_difference_in_changes_between_members_as_percent_of_their_mean_size": 4.3}, "CCSD(T) against ωB97M-V": {"on_each_member's_sign": {"agree": 3, "disagree": 0}, "on_each_pair's_order": {"agree": 3, "disagree": 0}, "mean_difference": 0.173, "mean_absolute_difference_as_percent_of_the_mean_size": 12.5, "mean_absolute_difference_in_changes_between_members_as_percent_of_their_mean_size": 3.5}}}]}